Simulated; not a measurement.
{"formula": "Li2RuBr6", "space_group": "P-31m", "property": "altermagnetism and spin splitting", "method": {"name": "r²SCAN+rVV10", "program": "dft", "known_error": "Its classing of a given order agreed with a second analysis for all 137 antiferromagnets in our tests, so it is as sure as the calculated order and structure."}, "notes": ["These values belong to the calculated collinear order, which may well not be the real one, and another order would have others.", "The remaining notes are on the crystal's structure and ground state.", "Without a U, the gap in r²SCAN+rVV10 of a compound with moments on an open d shell can be several times too narrow.", "r²SCAN+rVV10 can choose the wrong magnetic order, or give one to a crystal that really has none."], "caution": "The crystal's structure or ground state is in some doubt; see the notes after the results.", "values": {"is_altermagnet": false, "largest_spin_moment_within_a_sphere_μB": 1.39}, "structure": {"cell": {"a": 6.502, "c": 6.132}, "sites": [["Li", "2c", "1/3", "2/3", 0], ["Ru", "1a", 0, 0, 0], ["Br", "6k", 0.3124, 0, 0.237]], "relaxed_in": "r²SCAN+rVV10", "starting_structure": "a calculated one, made by putting other elements into a structure from the Materials Project or the Crystallography Open Database and relaxing it with the learned potential PET-OMat"}, "ground_state": {"method": "r²SCAN+rVV10", "program": "dft", "energy_above_hull_meV_per_atom": 0, "magnetic_order": "antiferromagnetic"}, "notes_on_the_results": {"notes": ["In the calculated order, spins are opposed in all of the Ru–Ru pairs at 6.13 Å and in 2/3 at 6.50 Å. The real crystal's pattern can be another.", "It isn't an altermagnet, since a translation takes one spin's atoms to the other's, which makes the two spins' bands the same at every k-point. None of the orders that were searched is one.", "The remaining notes are on the crystal's structure and ground state.", "In its magnetic order, a distortion strains the crystal by up to 0.5% and shifts atoms by up to 0.01 Å, which is averaged out in the structure that is given.", "The ground state leaves out spin–orbit coupling, which is strong on Ru, and can change or remove the moments, and with them the order and any gap."]}}